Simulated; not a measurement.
{"molecule": "HfCp(OH)", "what": "The cross section and rate for the ionisation of (cyclopentadienyl)(hydroxo)hafnium by electrons, with its polarisability, in the gas", "formula": "C5H6HfO", "ligands": {"Cp": "cyclopentadienyl", "OH": "hydroxo"}, "about": "Each species is calculated as one molecule in vacuum, in its lowest form found. Molecules are chosen to fill series, and some have never been made.", "series": ["The ions of MCp(OH), in the gas", "The ions of Hf(OH)X, in the gas", "The ions of HfCpX, in the gas", "The ions of HfCpₙ(OH), in the gas", "The ions of HfCp₂₋ₙ(OH)ₙ, in the gas", "The ions of HfCp(OH)ₙ, in the gas"], "method": {"structure": "The lowest form found of the neutral, a singlet, from starts that the learned potential OrbMol-v2 proposed. It was relaxed in ωB97X-D3(BJ), in PySCF.", "cross_section": "The binary-encounter-Bethe (BEB) model of Kim and Rudd (Phys. Rev. A 50, 3954), a formula with no fitted constant, on the binding and kinetic energies of Hartree–Fock orbitals from PySCF 2.15.1. Those are in def2-TZVP. The level with the largest share (95%) of the orbital that ωB97X-D3(BJ)'s ion lacks is moved to ωB97M-V's vertical ionisation energy, as is any that lies above that, and the others keep Hartree–Fock's energies, which are often too deep. The rates depend strongly on those levels, so they're rougher than the peak. It's the total over all the ions that a collision gives, but leaves out excitation followed by autoionisation. Orbitals of like energies are listed together. Atoms beyond Ne have that basis uncontracted, and SBKJC core potentials, after Huo and Kim (Chem. Phys. Lett. 319, 576). Ionisation from those cores is left out.", "on_G₀W₀'s_levels": "The same sum, on ωB97X-D3(BJ)'s orbitals in that basis, with their binding energies from PySCF's G₀W₀ (density-fitted, by analytic continuation), and with no level moved. Each estimates a band of the photoelectron spectrum, without spin–orbit coupling, though beyond about 20 eV a real band often breaks up into satellites. Levels that DFT puts deeper than 40 eV only keep DFT's energies, and are marked so. A level's make-up is Löwdin's, in the free atoms' orbitals. Each spin has levels of its own, which only roughly stand for the ion's multiplets.", "dipole_and_polarisability": "ωB97M-V without its VV10 term, in PySCF, with all electrons in x2c-TZVPPall and diffuse functions. The polarisability is the electronic part alone, from the dipole in small static fields."}, "checks_against_measurements": ["On 1 measured peak cross section of a transition metal's compound, BEB on Hartree–Fock's levels is off by 0.30 Å² (2.0%), but that is too few to judge. BEB on G₀W₀'s levels is off by 9.7%.", "The rates, and the cross sections away from the peak, aren't checked.", "On 23 measured first photoelectron bands of transition metals' compounds (mostly closed shells), G₀W₀ is off by a mean of 0.25 eV (2.6%) and at most 0.7 eV, which passes the limit of 5% that was set beforehand. Their deeper levels aren't checked.", "On 16 measured polarisabilities (of hydrides, halides, three metallocenes and OsO4), ωB97M-V is off by a mean of 0.31 Å³ (3.6%), which passes the limit of 6% that was set beforehand, as do its trends. It had no case like this one, so this counts as unchecked."], "doubts": ["Some of these results are doubtful; see the notes after them."], "vertical_ionisation_energy_eV": {"ωB97M-V": 6.39, "PBE0-D3(BJ)": 6.3, "r²SCAN-D4": 6.42, "B2GP-PLYP-D3(BJ)": 6.22, "CCSD(T)": 6.33}, "Hartree–Fock_orbitals_[binding_eV,kinetic_eV,electrons]": [[6.4, 22.3, 2, "moved to the ionisation energy"], [9.2, 28.9, 4], [13.2, 55.5, 4], [14.5, 36.6, 4], [14.6, 27.8, 2], [15.2, 34.2, 4], [18.1, 52.5, 2], [19.4, 26.3, 2], [20.3, 35.7, 4], [26.3, 41.3, 4], [32.0, 39.6, 2], [34.3, 73.1, 2], [43.3, 44.3, 2], [44.4, 42.8, 4], [80.5, 33.1, 2], [305.8, 435.9, 10], [558.5, 794.4, 2]], "BEB_cross_section_Å²": {"8 eV": 0.792, "10 eV": 1.94, "12 eV": 3.34, "15 eV": 5.23, "20 eV": 8.76, "30 eV": 13.6, "50 eV": 17.4, "70 eV": 18.0, "100 eV": 17.3, "200 eV": 13.6, "500 eV": 7.97, "1000 eV": 4.83}, "its_peak": {"eV": 69, "Å²": 18.0}, "BEB_rate_coefficient_for_Maxwellian_electrons_m³_per_s": {"kT = 2 eV": {"value": 2.2e-15, "with_the_methods'_highest_and_lowest_ionisation_energies": [2.2e-15, 2.5e-15]}, "kT = 3 eV": {"value": 9.9e-15, "with_the_methods'_highest_and_lowest_ionisation_energies": [9.8e-15, 1.1e-14]}, "kT = 5 eV": {"value": 4.1e-14, "with_the_methods'_highest_and_lowest_ionisation_energies": [4e-14, 4.2e-14]}, "kT = 10 eV": {"value": 1.5e-13, "with_the_methods'_highest_and_lowest_ionisation_energies": [1.5e-13, 1.6e-13]}}, "on_G₀W₀'s_levels": {"G₀W₀_levels_[binding_eV,kinetic_eV,electrons,make-up]": [[6.1, 20.8, 2, "50% Hf 6s, 46% Hf 5d"], [9.2, 31.5, 4, "87% C 2p"], [11.7, 55.4, 4, "85% O 2p"], [13.3, 37.2, 4, "78% C 2p"], [13.4, 30.5, 2, "82% C 2p"], [13.9, 35.0, 4, "70% C 2p, 26% H 1s"], [16.5, 52.5, 2, "62% O 2p"], [17.7, 26.7, 2, "55% C 2p, 29% H 1s"], [18.1, 36.5, 4, "49% C 2p, 25% C 2s"], [22.7, 42.1, 4, "54% C 2s, 29% C 2p"], [27.1, 40.5, 2, "61% C 2s, 23% C 2p"], [29.6, 73.7, 2, "70% O 2s"], [40.6, 43.4, 6, "97% Hf 5p", "DFT's"], [72.9, 33.6, 2, "98% Hf 5s", "DFT's"], [279.9, 435.4, 10, "99% C 1s", "DFT's"], [522.4, 793.8, 2, "100% O 1s", "DFT's"]], "BEB_cross_section_Å²": {"8 eV": 1.12, "10 eV": 2.38, "12 eV": 3.84, "15 eV": 6.33, "20 eV": 10.4, "30 eV": 15.8, "50 eV": 19.7, "70 eV": 20.3, "100 eV": 19.4, "200 eV": 15.1, "500 eV": 8.79, "1000 eV": 5.31}, "its_peak": {"eV": 66, "Å²": 20.3}, "BEB_rate_coefficient_for_Maxwellian_electrons_m³_per_s": {"kT = 2 eV": 2.9e-15, "kT = 3 eV": 1.2e-14, "kT = 5 eV": 4.8e-14, "kT = 10 eV": 1.8e-13}, "agreement": "Its first level, at 6.06 eV, is 4% below ωB97M-V's vertical ionisation energy without its spin–orbit shift. Its peak is 13% above that on Hartree–Fock's levels, and its rate at kT = 3 eV is 23% above theirs."}, "in_ωB97M-V": {"dipole_moment_D": 0.41, "mean_polarisability_Å³": 17.3}, "atoms_in_ωB97X-D3(BJ)_Å": "Hf 0.000 0.000 0.000; C 0.224 2.259 -1.159; C 1.494 1.642 -1.252; C 1.367 0.495 -2.075; C 0.014 0.404 -2.491; C -0.692 1.496 -1.924; H -0.008 3.164 -0.598; H 2.411 1.989 -0.774; H 2.170 -0.189 -2.348; H -0.405 -0.359 -3.148; H -1.751 1.716 -2.061; O -0.424 -1.092 1.513; H -0.638 -1.644 2.260", "notes_on_the_results": {"doubts": ["In ωB97M-V, HfCp(OH) is a mixture of spins (⟨S²⟩ is 0.31, against 0.00 for a pure singlet), and no energy is corrected for that."]}, "run_times": ["ωB97X-D3(BJ) relaxations of a neutral species, with its vibrations, and its single points in four functionals and with spin–orbit coupling, and its ions at that structure, its Hartree–Fock orbitals and its dipole in small fields, in PySCF (13 atoms): 1,466 s on 8 vCPUs (AMD EPYC).", "ωB97X-D3(BJ) single points of a neutral and its cation, with the neutral's Hartree–Fock orbitals and G0W0 levels, in PySCF (13 atoms): 171 s on 8 vCPUs (Intel Xeon)."]}